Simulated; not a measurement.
{"material": "amorphous SiO₂/largely crystalline HfO₂ with an oxide layer of 50% Po and 50% Ti", "family": "dipole layers between amorphous silica and largely crystalline hafnia", "design": {"dopant": "Po", "codopant": "Ti", "share": 50}, "added_cations_1e14_per_cm2": {"Po": 3.63, "Ti": 3.63}, "method": "Learned potentials made this structure. NEP89 quenched the two films, and PET-MAD relaxed them, and then, with every mass set to 25 u, melted the middle of the stack at 5000 K, held it at 3200 K for 4.5 ps, cooled it to 1400 K in 9 ps and then to 100 K, and relaxed it. r²SCAN at 500 eV (PAW, Γ point, dipole correction) then relaxed it for up to 12 steps, towards 0.12 eV/Å. Atoms tagged 0 stayed where the potentials put them, and those tagged 2 moved as one body. The undoped stacks' and crystalline oxides' values were calculated beforehand in the DFT code, with the same PAW files. A threshold shift is the vacuum step of a blank, which is the same stack with a layer of HfO₂, less this stack's.", "check_against_measurements": "This method missed its check: for six elements, differences between mean shifts were 0.32 V off, where 0.25 was allowed and predicting no change gives 0.44. That supports a large change's direction, and not its size. The other quantities are unchecked. No measured shift was compared for Po. Measured with Ti alone, in other stacks: about +0.25 V for 1 nm of its oxide (Maeng et al., Applied Physics Letters 96, 082905, 2010).", "limits": "There is no silicon channel, gate metal or fixed charge, and the layer was put at the interface by hand. The potentials have no explicit long-range electrostatics. PET-MAD's energies favour large dipoles more than r²SCAN's do, so it probably exaggerates differences between layers. The slab's free faces can set its gap. The melt's height is fixed by an assumed volume for each oxide, which the added thickness mostly repeats.", "note": "This is one small glass. Its step scatters from glass to glass by 0.6 to 1.2 V, depending on the layer, so only the mean of many is a prediction. A state's shares are as the DFT code divides it among the atoms, and another division would give other shares.", "zero_of_the_shifts": "The blank only adds HfO₂ to HfO₂, which should shift nothing, yet its vacuum step lies 0.26 ± 0.05 V from that of the stack with no layer, for an unknown cause. So the zero of these shifts is unsure by about that much, and those from the blank were mostly more negative than the measured ones.", "threshold_shift_of_all_cells_V": {"mean": -0.823, "standard_error": 0.069, "cells": 125, "mean_from_the_stack_with_no_layer": -0.55}, "r2SCAN": {"vacuum_step_hafnia_less_silica_eV": -0.98, "slab_gap_eV": 3.245, "highest_filled_state_shares": {"O": 0.95, "Si": 0.0, "Hf": 0.03, "Po": 0.01, "Ti": 0.01}, "lowest_empty_state_shares": {"O": 0.39, "Si": 0.01, "Hf": 0.04, "Po": 0.39, "Ti": 0.17}, "threshold_shift_V": -1.019, "largest_force_left_eV_per_angstrom": 0.061, "dopants": {"Po": {"effective_coordination_number": 3.56, "oxygen_bond_angstrom": 2.054, "share_of_its_oxygens_on_Si": 0.14, "share_of_its_oxygens_on_Hf": 0.57}, "Ti": {"effective_coordination_number": 4.25, "oxygen_bond_angstrom": 1.887, "share_of_its_oxygens_on_Si": 0.17, "share_of_its_oxygens_on_Hf": 0.61}}, "Si_O_Si_bridges": 45, "oxygens_on_one_Si": 6, "O_O_bonds": 0}, "HSE06_on_that_structure": {"vacuum_step_hafnia_less_silica_eV": -1.092, "slab_gap_eV": 4.252}, "structure_from_the_learned_potentials": {"cell_angstrom": [10.5, 10.5, 29.0], "elements": "O O O O Si O O Si O O O Si O O Si O O Si O O O O O O O O O O Si O Si O Si O O Si O Si O O O O Si O Si O O Si O O Si Si Si O O Si O O O O O Si Si O Si Si O Si Si Si O O O O O O O O O O O Hf Hf O Hf Hf O O O O O O O O O O O O O Hf O Hf O Hf O O O Hf O O O O Hf O O O O O Hf O Hf O Hf Hf Hf Hf Hf Hf Hf Hf O O O Hf Hf O O Hf O O O Hf O Hf O O Po O Po O Ti O Po O O Po O Ti Ti O O O O Ti O O O O", "tags": "101111010100111100110011010010011000100010010101010101110000000101001001112111112221212111222121222222121211122211112212112111112122122222221112111111111111111111111111", "positions_angstrom": [[2.125, 2.472, 12.673], [8.316, 8.392, 5.311], [9.234, 1.947, 15.735], [10.303, 8.494, 12.824], [1.192, 1.588, 11.7], [8.254, 4.074, 11.717], [6.318, 6.711, 5.132], [7.16, 7.828, 15.701], [1.421, 1.264, 5.386], [6.087, 10.476, 10.392], [6.534, 1.057, 5.811], [5.37, 5.598, 5.824], [5.422, 8.084, 9.75], [4.351, 5.599, 9.685], [8.721, 8.253, 12.94], [10.232, 2.34, 11.895], [9.181, 1.003, 5.452], [1.27, 0.757, 8.683], [7.879, 9.497, 12.237], [8.205, 1.337, 10.777], [0.269, 9.429, 5.587], [5.67, 9.144, 5.619], [8.45, 6.736, 12.42], [2.952, 7.512, 8.673], [2.613, 5.385, 7.427], [6.555, 5.951, 10.865], [7.86, 4.992, 7.988], [8.038, 2.604, 7.169], [5.144, 6.698, 10.642], [3.978, 0.631, 5.587], [2.709, 4.539, 6.043], [9.096, 6.001, 10.067], [2.358, 8.697, 9.62], [3.137, 3.019, 6.34], [5.168, 0.045, 7.884], [8.206, 8.943, 8.211], [1.19, 9.659, 9.058], [0.126, 0.5, 5.97], [1.202, 4.577, 5.45], [2.591, 0.856, 7.756], [9.845, 7.167, 20.29], [9.595, 8.329, 7.632], [6.825, 8.054, 5.893], [4.361, 6.875, 12.042], [2.78, 1.459, 6.255], [3.564, 9.788, 9.903], [8.992, 4.563, 5.649], [8.058, 5.669, 11.295], [10.44, 6.802, 5.658], [8.091, 5.592, 18.713], [10.389, 5.257, 6.131], [1.319, 8.91, 12.397], [3.793, 6.082, 8.268], [1.336, 1.638, 10.038], [9.411, 3.463, 9.542], [7.645, 10.299, 10.813], [3.939, 5.173, 5.155], [8.042, 10.459, 7.646], [7.034, 8.044, 7.522], [0.086, 0.824, 7.582], [4.993, 6.322, 7.224], [9.786, 8.22, 6.017], [7.77, 4.099, 6.639], [8.281, 9.178, 9.796], [9.235, 4.966, 8.858], [5.081, 9.69, 9.38], [6.305, 4.276, 5.98], [5.329, 0.082, 6.261], [8.979, 2.778, 10.953], [7.97, 1.132, 6.534], [10.423, 5.112, 7.766], [1.755, 8.14, 11.019], [5.953, 8.803, 18.596], [4.438, 3.837, 20.188], [5.794, 7.115, 23.814], [2.5, 7.444, 19.429], [1.613, 4.456, 19.334], [3.789, 2.887, 16.039], [7.101, 0.702, 19.815], [1.639, 1.351, 16.55], [8.556, 1.864, 22.051], [1.836, 8.861, 23.44], [4.423, 0.112, 22.341], [4.773, 6.826, 20.124], [9.67, 3.614, 22.341], [1.585, 3.427, 17.323], [5.834, 5.358, 21.858], [9.626, 3.61, 20.268], [6.906, 3.257, 19.946], [5.271, 5.143, 18.109], [8.236, 7.11, 23.866], [2.984, 0.111, 23.864], [3.307, 5.362, 22.052], [6.617, 3.728, 15.868], [0.543, 7.114, 23.812], [4.507, 0.192, 20.265], [5.794, 3.611, 23.816], [0.586, 8.86, 21.855], [2.984, 3.611, 23.868], [1.836, 5.361, 23.44], [8.235, 0.111, 23.864], [7.088, 8.86, 23.441], [2.399, 8.379, 13.494], [1.836, 1.859, 23.44], [2.954, 5.023, 17.244], [0.584, 5.362, 21.854], [9.871, 0.319, 20.212], [0.755, 8.468, 19.572], [10.326, 9.956, 15.402], [3.307, 1.863, 22.052], [8.558, 8.861, 22.051], [8.556, 5.362, 22.05], [3.375, 5.464, 19.175], [0.15, 1.95, 18.413], [9.408, 5.394, 15.178], [0.34, 6.975, 18.08], [8.235, 3.613, 23.868], [5.834, 1.853, 21.858], [4.699, 4.81, 15.989], [0.584, 1.853, 21.856], [4.08, 8.922, 19.4], [2.025, 10.053, 19.882], [7.087, 1.86, 23.442], [5.305, 1.93, 19.6], [6.374, 5.169, 19.757], [10.238, 5.346, 19.317], [8.652, 2.047, 19.423], [8.21, 4.804, 16.751], [4.421, 3.613, 22.344], [1.347, 1.356, 19.905], [2.984, 7.111, 23.866], [5.835, 8.859, 21.858], [6.764, 0.728, 14.789], [9.673, 0.112, 22.339], [7.087, 5.361, 23.442], [3.307, 8.862, 22.051], [0.544, 3.613, 23.81], [4.422, 7.113, 22.341], [5.794, 0.113, 23.814], [0.543, 0.112, 23.812], [5.483, 1.502, 17.632], [7.185, 1.823, 16.36], [10.268, 4.454, 17.477], [9.672, 7.112, 22.339], [4.117, 4.351, 13.979], [2.911, 2.05, 18.694], [5.245, 10.238, 13.998], [8.094, 3.037, 17.783], [7.805, 9.42, 18.969], [3.954, 6.562, 15.127], [10.284, 0.799, 16.618], [8.292, 8.196, 16.929], [0.171, 4.378, 13.934], [3.55, 9.834, 17.736], [8.384, 0.464, 17.639], [10.356, 8.082, 16.308], [6.82, 6.268, 15.988], [3.488, 0.961, 16.966], [3.48, 2.689, 14.07], [3.797, 0.341, 15.254], [4.735, 1.699, 13.288], [0.133, 9.449, 17.847], [1.278, 0.026, 12.15], [3.204, 6.64, 13.548], [8.233, 8.142, 14.475], [1.415, 3.608, 15.264], [5.895, 8.774, 15.537], [1.534, 5.803, 13.459]]}, "structure_after_r2SCAN": {"cell_angstrom": [10.5, 10.5, 29.0], "elements": "O O O O Si O O Si O O O Si O O Si O O Si O O O O O O O O O O Si O Si O Si O O Si O Si O O O O Si O Si O O Si O O Si Si Si O O Si O O O O O Si Si O Si Si O Si Si Si O O O O O O O O O O O Hf Hf O Hf Hf O O O O O O O O O O O O O Hf O Hf O Hf O O O Hf O O O O Hf O O O O O Hf O Hf O Hf Hf Hf Hf Hf Hf Hf Hf O O O Hf Hf O O Hf O O O Hf O Hf O O Po O Po O Ti O Po O O Po O Ti Ti O O O O Ti O O O O", "tags": "101111010100111100110011010010011000100010010101010101110000000101001001112111112221212111222121222222121211122211112212112111112122122222221112111111111111111111111111", "positions_angstrom": [[2.164, 2.696, 12.517], [8.316, 8.392, 5.311], [9.418, 2.466, 15.414], [10.354, 8.676, 12.681], [1.233, 1.717, 11.642], [8.302, 4.176, 11.731], [6.318, 6.711, 5.132], [7.252, 8.275, 15.54], [1.421, 1.264, 5.386], [6.077, 10.542, 10.371], [6.534, 1.057, 5.811], [5.37, 5.598, 5.824], [5.484, 8.139, 9.644], [4.367, 5.656, 9.697], [8.788, 8.414, 12.813], [10.241, 2.388, 11.886], [9.181, 1.003, 5.452], [1.27, 0.757, 8.683], [7.868, 9.631, 12.185], [8.177, 1.433, 10.753], [0.269, 9.429, 5.587], [5.67, 9.144, 5.619], [8.472, 6.893, 12.341], [2.966, 7.53, 8.648], [2.613, 5.385, 7.427], [6.59, 6.008, 10.82], [7.86, 4.992, 7.988], [8.038, 2.604, 7.169], [5.204, 6.791, 10.569], [3.978, 0.631, 5.587], [2.709, 4.539, 6.043], [9.129, 6.044, 10.035], [2.386, 8.714, 9.601], [3.137, 3.019, 6.34], [5.168, 0.045, 7.884], [8.206, 8.943, 8.211], [1.198, 9.67, 9.064], [0.126, 0.5, 5.97], [1.202, 4.577, 5.45], [2.591, 0.856, 7.756], [10.005, 7.745, 19.968], [9.595, 8.329, 7.632], [6.825, 8.054, 5.893], [4.469, 7.156, 11.943], [2.78, 1.459, 6.255], [3.582, 9.808, 9.89], [8.992, 4.563, 5.649], [8.089, 5.763, 11.27], [10.44, 6.802, 5.658], [8.264, 6.115, 18.426], [10.389, 5.257, 6.131], [1.401, 9.054, 12.343], [3.793, 6.082, 8.268], [1.322, 1.711, 9.982], [9.415, 3.489, 9.551], [7.643, 10.393, 10.754], [3.939, 5.173, 5.155], [8.042, 10.459, 7.646], [7.034, 8.044, 7.522], [0.086, 0.824, 7.582], [4.993, 6.322, 7.224], [9.786, 8.22, 6.017], [7.77, 4.099, 6.639], [8.286, 9.232, 9.788], [9.235, 4.966, 8.858], [5.089, 9.73, 9.355], [6.305, 4.276, 5.98], [5.329, 0.082, 6.261], [8.982, 2.845, 10.974], [7.97, 1.132, 6.534], [10.423, 5.112, 7.766], [1.814, 8.191, 11.014], [6.123, 9.39, 18.285], [4.604, 4.372, 19.883], [5.982, 7.672, 23.502], [2.692, 7.978, 19.148], [1.767, 5.006, 19.053], [4.021, 3.297, 15.683], [7.278, 1.252, 19.529], [1.782, 1.82, 16.241], [8.745, 2.42, 21.74], [2.025, 9.417, 23.128], [4.611, 0.668, 22.029], [4.975, 7.354, 19.802], [9.859, 4.17, 22.029], [1.681, 3.937, 17.072], [6.023, 5.915, 21.546], [9.812, 4.15, 19.959], [7.085, 3.807, 19.628], [5.442, 5.638, 17.813], [8.424, 7.666, 23.554], [3.172, 0.668, 23.553], [3.496, 5.918, 21.741], [6.774, 4.195, 15.563], [0.732, 7.67, 23.5], [4.679, 0.742, 19.953], [5.982, 4.168, 23.504], [0.774, 9.416, 21.543], [3.173, 4.168, 23.556], [2.024, 5.918, 23.128], [8.424, 0.667, 23.552], [7.277, 9.417, 23.13], [2.458, 8.595, 13.468], [2.025, 2.416, 23.128], [3.141, 5.413, 16.983], [0.773, 5.918, 21.542], [10.035, 0.872, 19.907], [0.953, 9.007, 19.26], [10.419, 10.43, 15.1], [3.496, 2.419, 21.74], [8.747, 9.417, 21.739], [8.744, 5.919, 21.738], [3.537, 5.98, 18.893], [0.297, 2.475, 18.102], [9.537, 5.764, 14.878], [0.579, 7.499, 17.775], [8.423, 4.169, 23.556], [6.023, 2.41, 21.546], [4.877, 5.247, 15.758], [0.772, 2.409, 21.544], [4.263, 9.461, 19.108], [2.191, 10.6, 19.592], [7.275, 2.416, 23.13], [5.5, 2.47, 19.307], [6.545, 5.718, 19.46], [10.396, 5.912, 19.026], [8.832, 2.596, 19.135], [8.357, 5.277, 16.471], [4.61, 4.169, 22.032], [1.508, 1.891, 19.603], [3.173, 7.667, 23.554], [6.024, 9.416, 21.546], [6.918, 1.193, 14.492], [9.861, 0.669, 22.027], [7.276, 5.918, 23.13], [3.496, 9.418, 21.739], [0.732, 4.17, 23.498], [4.611, 7.67, 22.029], [5.983, 0.669, 23.502], [0.732, 0.668, 23.5], [5.649, 2.003, 17.343], [7.32, 2.296, 16.075], [10.411, 4.986, 17.205], [9.861, 7.668, 22.027], [4.113, 4.859, 13.67], [3.034, 2.573, 18.364], [5.384, 10.705, 13.755], [8.246, 3.522, 17.468], [7.955, 9.979, 18.712], [4.146, 6.974, 14.968], [10.436, 1.293, 16.301], [8.378, 8.692, 16.752], [0.281, 4.693, 13.708], [3.682, 10.331, 17.451], [8.521, 0.961, 17.328], [10.411, 8.593, 16.053], [6.919, 6.72, 15.812], [3.62, 1.453, 16.666], [3.603, 3.129, 13.792], [3.911, 0.753, 14.967], [4.872, 2.176, 13.016], [0.246, 9.973, 17.569], [1.396, 0.168, 12.084], [3.323, 6.85, 13.417], [8.409, 8.412, 14.37], [1.585, 4.078, 15.032], [6.031, 9.232, 15.23], [1.576, 6.116, 13.201]]}, "run_times": ["melt and quench of 2 cells with the learned potential PET-MAD, 64 runs (168 atoms): 2,137 to 4,847 s each on 4 vCPUs (AMD EPYC, Intel Xeon).", "r²SCAN relaxation, 127 runs (168 atoms): 443 to 2,405 s each on 16 vCPUs (AMD EPYC, Intel Xeon).", "HSE06 single point, 4 runs (168 atoms): 873 to 1,854 s each on 16 vCPUs (AMD EPYC, Intel Xeon)."]}